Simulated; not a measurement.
{"series": "Sn on As's site in different crystals, at a charge of −1, as a scatterer of heat", "what_changes": "the host, in order of its own conductivity", "about": "These values are gathered from the members' own records, and the series may have further members that aren't given here. A pair of members is compared in the methods that have both. The methods disagree on it if two put it in opposite orders, each by more than any stated margin, and it's otherwise too close to tell if one is within that margin. Signs are counted likewise. A percentage is null where the mean size is within the margin. Agreement between methods doesn't show that they're right.", "quantities": [{"quantity": "the thermal resistivity that 1e20 defects per cm³ add at 300 K, in m K/kW", "methods_and_checks": ["Each value is from VASP's force constants in that method, our T-matrix for one defect, and phono3py's Boltzmann equation, with our own sum over the three lowest branches. HSE06 and PBEsol take part of their force constants from r²SCAN, so the three aren't independent. Scattering by free carriers is left out, and for dopants that give them the measured added resistivity is typically four times r²SCAN's. For other impurities r²SCAN's is typically off by a factor of 1.6, either way. Both missed our pass mark of 1.5. Defects nearly always lower the conductivity, so the tally of signs says little here."], "members": [{"member": "InAs", "r²SCAN": 15.7, "HSE06": 13.7, "PBEsol": 19.3}, {"member": "GaAs", "r²SCAN": 8.03, "HSE06": 7.69, "PBEsol": 9.71}, {"member": "AlAs", "r²SCAN": 12.8, "HSE06": 12.9, "PBEsol": 13.4}, {"member": "BAs", "r²SCAN": 4.74, "HSE06": 4.56, "PBEsol": 4.62}], "agreement": {"all methods": {"on_each_member's_sign": {"agree": 4, "disagree": 0}, "on_each_pair's_order": {"agree": 6, "disagree": 0}}, "HSE06 against r²SCAN": {"on_each_member's_sign": {"agree": 4, "disagree": 0}, "on_each_pair's_order": {"agree": 6, "disagree": 0}, "mean_difference": -0.605, "mean_absolute_difference_as_percent_of_the_mean_size": 6.3, "mean_absolute_difference_in_changes_between_members_as_percent_of_their_mean_size": 17.2}, "PBEsol against r²SCAN": {"on_each_member's_sign": {"agree": 4, "disagree": 0}, "on_each_pair's_order": {"agree": 6, "disagree": 0}, "mean_difference": 1.44, "mean_absolute_difference_as_percent_of_the_mean_size": 14.5, "mean_absolute_difference_in_changes_between_members_as_percent_of_their_mean_size": 32.5}}}, {"quantity": "the fall in the conductivity, as a mean over directions, at 300 K with 1e20 defects per cm³, in per cent", "methods_and_checks": ["Each value is from VASP's force constants in that method, our T-matrix for one defect, and phono3py's Boltzmann equation, with our own sum over the three lowest branches. HSE06 and PBEsol take part of their force constants from r²SCAN, so the three aren't independent. Scattering by free carriers is left out, and for dopants that give them the measured added resistivity is typically four times r²SCAN's. For other impurities r²SCAN's is typically off by a factor of 1.6, either way. Both missed our pass mark of 1.5. Defects nearly always lower the conductivity, so the tally of signs says little here."], "members": [{"member": "InAs", "r²SCAN": 28.4, "HSE06": 28.0, "PBEsol": 29.3}, {"member": "GaAs", "r²SCAN": 25.7, "HSE06": 26.5, "PBEsol": 26.4}, {"member": "AlAs", "r²SCAN": 56.2, "HSE06": 56.2, "PBEsol": 48.7}, {"member": "BAs", "r²SCAN": 87.3, "HSE06": 88.1, "PBEsol": 85.2}], "agreement": {"margin": 1.0, "all methods": {"on_each_member's_sign": {"agree": 4, "disagree": 0}, "on_each_pair's_order": {"agree": 6, "disagree": 0}}, "HSE06 against r²SCAN": {"on_each_member's_sign": {"agree": 4, "disagree": 0}, "on_each_pair's_order": {"agree": 6, "disagree": 0}, "mean_difference": 0.3, "mean_absolute_difference_as_percent_of_the_mean_size": 1.0, "mean_absolute_difference_in_changes_between_members_as_percent_of_their_mean_size": 2.1}, "PBEsol against r²SCAN": {"on_each_member's_sign": {"agree": 4, "disagree": 0}, "on_each_pair's_order": {"agree": 6, "disagree": 0}, "mean_difference": -2.0, "mean_absolute_difference_as_percent_of_the_mean_size": 5.7, "mean_absolute_difference_in_changes_between_members_as_percent_of_their_mean_size": 13.2}}}, {"quantity": "the guest's mean stiffness against being moved alone, as a change in per cent from that of the atom that it replaces", "methods_and_checks": ["Each value is from VASP's force constants in that method, our T-matrix for one defect, and phono3py's Boltzmann equation, with our own sum over the three lowest branches. HSE06 and PBEsol take part of their force constants from r²SCAN, so the three aren't independent. Scattering by free carriers is left out, and for dopants that give them the measured added resistivity is typically four times r²SCAN's. For other impurities r²SCAN's is typically off by a factor of 1.6, either way. Both missed our pass mark of 1.5."], "members": [{"member": "InAs", "r²SCAN": 9.0, "HSE06": 7.0, "PBEsol": 7.0}, {"member": "GaAs", "r²SCAN": 9.0, "HSE06": 6.0, "PBEsol": 7.0}, {"member": "AlAs", "r²SCAN": 6.0, "HSE06": 4.0, "PBEsol": 4.0}, {"member": "BAs", "r²SCAN": -5.0, "HSE06": -8.0, "PBEsol": -7.0}], "agreement": {"margin": 2.0, "all methods": {"on_each_member's_sign": {"agree": 4, "disagree": 0}, "on_each_pair's_order": {"agree": 4, "disagree": 0, "too_close_to_tell": 2}}, "HSE06 against r²SCAN": {"on_each_member's_sign": {"agree": 4, "disagree": 0}, "on_each_pair's_order": {"agree": 4, "disagree": 0, "too_close_to_tell": 2}, "mean_difference": -2.5, "mean_absolute_difference_as_percent_of_the_mean_size": 34.5, "mean_absolute_difference_in_changes_between_members_as_percent_of_their_mean_size": 8.9}, "PBEsol against r²SCAN": {"on_each_member's_sign": {"agree": 4, "disagree": 0}, "on_each_pair's_order": {"agree": 5, "disagree": 0, "too_close_to_tell": 1}, "mean_difference": -2.0, "mean_absolute_difference_as_percent_of_the_mean_size": 27.6, "mean_absolute_difference_in_changes_between_members_as_percent_of_their_mean_size": 0.0}}}]}